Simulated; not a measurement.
{"formula": "Mn2(PO4)F", "space_group": "C2/c", "property": "shifts of the vibrations at Γ with pressure", "method": {"name": "harmonic modes at Γ, from force constants by displacements in r²SCAN+U, in cells with 2% less and more volume, with the shape and atoms relaxed, in the same magnetic order", "program": "The DFT code, with our own scripts for the modes and their slopes", "known_error": "We haven't tested a magnet's slopes against measurement, but in 14 insulators without moments, half of 62 measured slopes, all under 10 cm⁻¹ per GPa, were met within 0.4."}, "notes": ["A Grüneisen parameter is −d ln ν/d ln V, and a slope is that times the frequency over the bulk modulus, both at zero pressure and 0 K.", "Under 50 cm⁻¹ neither a Grüneisen parameter nor a slope counts as a value, since a small error in the forces can change them much.", "In our tests, two codes' Grüneisen parameters differed by up to 0.15 for lines above 170 cm⁻¹, and mostly by up to 0.4 for those from 90 to 150, and none under 90 was compared. For a line near 90 cm⁻¹ that pressure softens fast, they were −5.9 and −4.4.", "Polar modes are taken at their transverse frequencies.", "The cell's angles change too, so the axes' changes needn't add up to the volume's.", "The remaining notes are on the crystal's structure and ground state.", "In our tests on oxides of divalent Mn or Ni, the gap in r²SCAN with a U was mostly too narrow, by up to 1.8 eV.", "r²SCAN+U can choose the wrong magnetic order, or give one to a crystal that really has none."], "structure": {"cell": {"a": 13.455, "b": 6.519, "c": 10.133, "beta": 120.19}, "sites": [["Mn", "8f", 0.0554, 0.2345, 0.4951], ["Mn", "8f", 0.1555, 0.3964, 0.8507], ["P", "8f", 0.1757, 0.0935, 0.3064], ["O", "8f", 0.0839, 0.0356, 0.1422], ["O", "8f", 0.1325, 0.2814, 0.3559], ["O", "8f", 0.1936, 0.0829, 0.9174], ["O", "8f", 0.2105, 0.3554, 0.6879], ["F", "8f", 0.0137, 0.4059, 0.8916]], "relaxed_in": "r²SCAN+U (U = 1.7 eV on Mn)", "starting_structure": "a measured one from the Crystallography Open Database"}, "values": {"highest_mode_slope_cm-1_per_GPa": 6.2, "highest_mode_gruneisen_parameter": 0.61, "least_gruneisen_parameter_of_modes_from_50_cm-1": -1.8, "modes": [{"frequency_cm-1": 35, "symmetry": "Bu", "allowed_in": "infrared", "gruneisen_parameter": null, "slope_cm-1_per_GPa": null, "kinetic_energy_and_motion": "F 68%, Mn 25%; stretches Mn–F"}, {"frequency_cm-1": 83, "symmetry": "Bg", "allowed_in": "Raman", "gruneisen_parameter": 2.3, "slope_cm-1_per_GPa": 1.7, "kinetic_energy_and_motion": "Mn 58%, O 21%"}, {"frequency_cm-1": 86, "symmetry": "Ag", "allowed_in": "Raman", "gruneisen_parameter": 2.9, "slope_cm-1_per_GPa": 2.2, "kinetic_energy_and_motion": "Mn 68%"}, {"frequency_cm-1": 89, "symmetry": "Au", "allowed_in": "infrared", "gruneisen_parameter": 1.0, "slope_cm-1_per_GPa": 0.8, "kinetic_energy_and_motion": "Mn 72%, O 21%"}, {"frequency_cm-1": 94, "symmetry": "Bu", "allowed_in": "infrared", "gruneisen_parameter": -1.8, "slope_cm-1_per_GPa": -1.5, "kinetic_energy_and_motion": "Mn 55%, O 34%"}, {"frequency_cm-1": 107, "symmetry": "Bu", "allowed_in": "infrared", "gruneisen_parameter": 0.2, "slope_cm-1_per_GPa": 0.2, "kinetic_energy_and_motion": "Mn 72%"}, {"frequency_cm-1": 112, "symmetry": "Ag", "allowed_in": "Raman", "gruneisen_parameter": -0.5, "slope_cm-1_per_GPa": -0.5, "kinetic_energy_and_motion": "Mn 59%, O 27%"}, {"frequency_cm-1": 114, "symmetry": "Au", "allowed_in": "infrared", "gruneisen_parameter": 1.7, "slope_cm-1_per_GPa": 1.8, "kinetic_energy_and_motion": "Mn 79%"}, {"frequency_cm-1": 117, "symmetry": "Bg", "allowed_in": "Raman", "gruneisen_parameter": 0.6, "slope_cm-1_per_GPa": 0.7, "kinetic_energy_and_motion": "Mn 52%, O 36%"}, {"frequency_cm-1": 125, "symmetry": "Bg", "allowed_in": "Raman", "gruneisen_parameter": -0.6, "slope_cm-1_per_GPa": -0.6, "kinetic_energy_and_motion": "Mn 62%, O 31%"}, {"frequency_cm-1": 136, "symmetry": "Au", "allowed_in": "infrared", "gruneisen_parameter": 0.7, "slope_cm-1_per_GPa": 0.9, "kinetic_energy_and_motion": "Mn 59%, O 25%"}, {"frequency_cm-1": 139, "symmetry": "Bu", "allowed_in": "infrared", "gruneisen_parameter": -1.6, "slope_cm-1_per_GPa": -2.0, "kinetic_energy_and_motion": "O 61%, Mn 29%"}, {"frequency_cm-1": 139, "symmetry": "Bg", "allowed_in": "Raman", "gruneisen_parameter": 0.2, "slope_cm-1_per_GPa": 0.3, "kinetic_energy_and_motion": "Mn 41%, O 34%"}, {"frequency_cm-1": 139, "symmetry": "Ag", "allowed_in": "Raman", "gruneisen_parameter": -0.7, "slope_cm-1_per_GPa": -0.9, "kinetic_energy_and_motion": "O 44%, Mn 41%"}, {"frequency_cm-1": 147, "symmetry": "Bu", "allowed_in": "infrared", "gruneisen_parameter": 0.8, "slope_cm-1_per_GPa": 1.0, "kinetic_energy_and_motion": "Mn 54%, O 28%"}, {"frequency_cm-1": 147, "symmetry": "Ag", "allowed_in": "Raman", "gruneisen_parameter": 1.0, "slope_cm-1_per_GPa": 1.3, "kinetic_energy_and_motion": "Mn 58%, O 28%"}, {"frequency_cm-1": 148, "symmetry": "Bg", "allowed_in": "Raman", "gruneisen_parameter": 0.0, "slope_cm-1_per_GPa": 0.1, "kinetic_energy_and_motion": "Mn 62%, O 27%"}, {"frequency_cm-1": 155, "symmetry": "Au", "allowed_in": "infrared", "gruneisen_parameter": 0.3, "slope_cm-1_per_GPa": 0.4, "kinetic_energy_and_motion": "O 47%, F 24%, Mn 23%"}, {"frequency_cm-1": 156, "symmetry": "Ag", "allowed_in": "Raman", "gruneisen_parameter": 0.5, "slope_cm-1_per_GPa": 0.6, "kinetic_energy_and_motion": "Mn 60%, O 27%"}, {"frequency_cm-1": 171, "symmetry": "Bg", "allowed_in": "Raman", "gruneisen_parameter": 0.4, "slope_cm-1_per_GPa": 0.6, "kinetic_energy_and_motion": "O 47%, Mn 34%"}, {"frequency_cm-1": 173, "symmetry": "Bu", "allowed_in": "infrared", "gruneisen_parameter": 0.56, "slope_cm-1_per_GPa": 0.9, "kinetic_energy_and_motion": "Mn 43%, O 38%"}, {"frequency_cm-1": 173, "symmetry": "Ag", "allowed_in": "Raman", "gruneisen_parameter": 0.66, "slope_cm-1_per_GPa": 1.0, "kinetic_energy_and_motion": "F 51%, Mn 27%, O 20%"}, {"frequency_cm-1": 178, "symmetry": "Au", "allowed_in": "infrared", "gruneisen_parameter": 0.59, "slope_cm-1_per_GPa": 0.9, "kinetic_energy_and_motion": "O 41%, Mn 39%"}, {"frequency_cm-1": 182, "symmetry": "Au", "allowed_in": "infrared", "gruneisen_parameter": 0.49, "slope_cm-1_per_GPa": 0.8, "kinetic_energy_and_motion": "O 45%, Mn 23%, F 20%"}, {"frequency_cm-1": 184, "symmetry": "Bg", "allowed_in": "Raman", "gruneisen_parameter": 0.35, "slope_cm-1_per_GPa": 0.6, "kinetic_energy_and_motion": "Mn 42%, O 32%, F 20%"}, {"frequency_cm-1": 188, "symmetry": "Ag", "allowed_in": "Raman", "gruneisen_parameter": -0.18, "slope_cm-1_per_GPa": -0.3, "kinetic_energy_and_motion": "O 62%, Mn 27%"}, {"frequency_cm-1": 190, "symmetry": "Bg", "allowed_in": "Raman", "gruneisen_parameter": 1.62, "slope_cm-1_per_GPa": 2.8, "kinetic_energy_and_motion": "F 72%, Mn 18%; stretches Mn–F"}, {"frequency_cm-1": 194, "symmetry": "Au", "allowed_in": "infrared", "gruneisen_parameter": 0.41, "slope_cm-1_per_GPa": 0.7, "kinetic_energy_and_motion": "O 46%, F 40%"}, {"frequency_cm-1": 195, "symmetry": "Ag", "allowed_in": "Raman", "gruneisen_parameter": 1.36, "slope_cm-1_per_GPa": 2.4, "kinetic_energy_and_motion": "Mn 56%, O 33%"}, {"frequency_cm-1": 196, "symmetry": "Bu", "allowed_in": "infrared", "gruneisen_parameter": 0.92, "slope_cm-1_per_GPa": 1.6, "kinetic_energy_and_motion": "O 43%, F 36%, Mn 16%"}, {"frequency_cm-1": 201, "symmetry": "Au", "allowed_in": "infrared", "gruneisen_parameter": 0.82, "slope_cm-1_per_GPa": 1.5, "kinetic_energy_and_motion": "Mn 44%, F 24%, O 20%"}, {"frequency_cm-1": 210, "symmetry": "Ag", "allowed_in": "Raman", "gruneisen_parameter": 0.89, "slope_cm-1_per_GPa": 1.7, "kinetic_energy_and_motion": "F 56%, Mn 23%, O 18%"}, {"frequency_cm-1": 211, "symmetry": "Bg", "allowed_in": "Raman", "gruneisen_parameter": 0.55, "slope_cm-1_per_GPa": 1.1, "kinetic_energy_and_motion": "O 48%, Mn 44%"}, {"frequency_cm-1": 219, "symmetry": "Bg", "allowed_in": "Raman", "gruneisen_parameter": 1.15, "slope_cm-1_per_GPa": 2.3, "kinetic_energy_and_motion": "F 38%, O 35%, Mn 24%"}, {"frequency_cm-1": 220, "symmetry": "Au", "allowed_in": "infrared", "gruneisen_parameter": 0.75, "slope_cm-1_per_GPa": 1.5, "kinetic_energy_and_motion": "O 47%, F 31%, Mn 18%"}, {"frequency_cm-1": 231, "symmetry": "Bu", "allowed_in": "infrared", "gruneisen_parameter": 1.23, "slope_cm-1_per_GPa": 2.5, "kinetic_energy_and_motion": "O 43%, Mn 29%, F 22%"}, {"frequency_cm-1": 238, "symmetry": "Ag", "allowed_in": "Raman", "gruneisen_parameter": 0.96, "slope_cm-1_per_GPa": 2.1, "kinetic_energy_and_motion": "O 60%, Mn 19%"}, {"frequency_cm-1": 241, "symmetry": "Au", "allowed_in": "infrared", "gruneisen_parameter": 1.47, "slope_cm-1_per_GPa": 3.2, "kinetic_energy_and_motion": "Mn 67%, O 21%"}, {"frequency_cm-1": 242, "symmetry": "Bu", "allowed_in": "infrared", "gruneisen_parameter": 1.18, "slope_cm-1_per_GPa": 2.6, "kinetic_energy_and_motion": "Mn 71%, O 26%"}, {"frequency_cm-1": 251, "symmetry": "Ag", "allowed_in": "Raman", "gruneisen_parameter": 1.11, "slope_cm-1_per_GPa": 2.5, "kinetic_energy_and_motion": "Mn 56%, F 30%"}, {"frequency_cm-1": 252, "symmetry": "Bg", "allowed_in": "Raman", "gruneisen_parameter": 1.67, "slope_cm-1_per_GPa": 3.8, "kinetic_energy_and_motion": "Mn 42%, O 40%"}, {"frequency_cm-1": 262, "symmetry": "Bu", "allowed_in": "infrared", "gruneisen_parameter": 1.69, "slope_cm-1_per_GPa": 4.0, "kinetic_energy_and_motion": "O 44%, Mn 28%, F 18%; stretches Mn–O"}, {"frequency_cm-1": 270, "symmetry": "Bg", "allowed_in": "Raman", "gruneisen_parameter": 1.49, "slope_cm-1_per_GPa": 3.6, "kinetic_energy_and_motion": "Mn 50%, O 40%; stretches Mn–O"}, {"frequency_cm-1": 276, "symmetry": "Ag", "allowed_in": "Raman", "gruneisen_parameter": 1.75, "slope_cm-1_per_GPa": 4.4, "kinetic_energy_and_motion": "Mn 42%, O 40%; stretches Mn–O"}, {"frequency_cm-1": 281, "symmetry": "Au", "allowed_in": "infrared", "gruneisen_parameter": 1.59, "slope_cm-1_per_GPa": 4.0, "kinetic_energy_and_motion": "Mn 49%, O 26%"}, {"frequency_cm-1": 291, "symmetry": "Bg", "allowed_in": "Raman", "gruneisen_parameter": 1.57, "slope_cm-1_per_GPa": 4.1, "kinetic_energy_and_motion": "O 42%, Mn 28%, P 22%"}, {"frequency_cm-1": 305, "symmetry": "Au", "allowed_in": "infrared", "gruneisen_parameter": 2.05, "slope_cm-1_per_GPa": 5.6, "kinetic_energy_and_motion": "O 69%, Mn 18%; turns PO₄ groups"}, {"frequency_cm-1": 309, "symmetry": "Bu", "allowed_in": "infrared", "gruneisen_parameter": 1.76, "slope_cm-1_per_GPa": 4.9, "kinetic_energy_and_motion": "O 59%, Mn 27%; stretches Mn–O"}, {"frequency_cm-1": 320, "symmetry": "Ag", "allowed_in": "Raman", "gruneisen_parameter": 1.9, "slope_cm-1_per_GPa": 5.5, "kinetic_energy_and_motion": "O 57%, Mn 30%; stretches Mn–O"}, {"frequency_cm-1": 325, "symmetry": "Au", "allowed_in": "infrared", "gruneisen_parameter": 1.93, "slope_cm-1_per_GPa": 5.6, "kinetic_energy_and_motion": "O 64%, Mn 27%; stretches Mn–O"}, {"frequency_cm-1": 326, "symmetry": "Bu", "allowed_in": "infrared", "gruneisen_parameter": 2.22, "slope_cm-1_per_GPa": 6.5, "kinetic_energy_and_motion": "O 57%, Mn 34%; stretches Mn–O"}, {"frequency_cm-1": 341, "symmetry": "Ag", "allowed_in": "Raman", "gruneisen_parameter": 2.28, "slope_cm-1_per_GPa": 7.0, "kinetic_energy_and_motion": "O 67%, Mn 20%; stretches Mn–O"}, {"frequency_cm-1": 347, "symmetry": "Bg", "allowed_in": "Raman", "gruneisen_parameter": 2.21, "slope_cm-1_per_GPa": 6.9, "kinetic_energy_and_motion": "O 57%, Mn 25%; stretches Mn–O"}, {"frequency_cm-1": 365, "symmetry": "Bu", "allowed_in": "infrared", "gruneisen_parameter": 1.97, "slope_cm-1_per_GPa": 6.5, "kinetic_energy_and_motion": "F 77%; stretches Mn–F"}, {"frequency_cm-1": 383, "symmetry": "Bg", "allowed_in": "Raman", "gruneisen_parameter": 2.06, "slope_cm-1_per_GPa": 7.1, "kinetic_energy_and_motion": "F 82%; stretches Mn–F"}, {"frequency_cm-1": 396, "symmetry": "Au", "allowed_in": "infrared", "gruneisen_parameter": 1.41, "slope_cm-1_per_GPa": 5.0, "kinetic_energy_and_motion": "F 75%; stretches Mn–F"}, {"frequency_cm-1": 400, "symmetry": "Ag", "allowed_in": "Raman", "gruneisen_parameter": 1.79, "slope_cm-1_per_GPa": 6.4, "kinetic_energy_and_motion": "F 92%; stretches Mn–F"}, {"frequency_cm-1": 413, "symmetry": "Bg", "allowed_in": "Raman", "gruneisen_parameter": 0.29, "slope_cm-1_per_GPa": 1.1, "kinetic_energy_and_motion": "O 96%; bends PO₄ groups"}, {"frequency_cm-1": 419, "symmetry": "Au", "allowed_in": "infrared", "gruneisen_parameter": 0.54, "slope_cm-1_per_GPa": 2.0, "kinetic_energy_and_motion": "O 83%; bends PO₄ groups"}, {"frequency_cm-1": 420, "symmetry": "Ag", "allowed_in": "Raman", "gruneisen_parameter": 0.39, "slope_cm-1_per_GPa": 1.5, "kinetic_energy_and_motion": "O 93%; bends PO₄ groups"}, {"frequency_cm-1": 428, "symmetry": "Bu", "allowed_in": "infrared", "gruneisen_parameter": 0.48, "slope_cm-1_per_GPa": 1.9, "kinetic_energy_and_motion": "O 85%; bends PO₄ groups"}, {"frequency_cm-1": 447, "symmetry": "Ag", "allowed_in": "Raman", "gruneisen_parameter": 0.8, "slope_cm-1_per_GPa": 3.2, "kinetic_energy_and_motion": "O 96%; bends PO₄ groups"}, {"frequency_cm-1": 462, "symmetry": "Bg", "allowed_in": "Raman", "gruneisen_parameter": 0.78, "slope_cm-1_per_GPa": 3.2, "kinetic_energy_and_motion": "O 97%; bends PO₄ groups"}, {"frequency_cm-1": 477, "symmetry": "Au", "allowed_in": "infrared", "gruneisen_parameter": 0.72, "slope_cm-1_per_GPa": 3.1, "kinetic_energy_and_motion": "O 93%; bends PO₄ groups"}, {"frequency_cm-1": 495, "symmetry": "Bu", "allowed_in": "infrared", "gruneisen_parameter": 0.73, "slope_cm-1_per_GPa": 3.2, "kinetic_energy_and_motion": "O 96%; bends PO₄ groups"}, {"frequency_cm-1": 559, "symmetry": "Bu", "allowed_in": "infrared", "gruneisen_parameter": 0.34, "slope_cm-1_per_GPa": 1.7, "kinetic_energy_and_motion": "O 70%, P 28%; bends PO₄ groups"}, {"frequency_cm-1": 562, "symmetry": "Bg", "allowed_in": "Raman", "gruneisen_parameter": 0.34, "slope_cm-1_per_GPa": 1.7, "kinetic_energy_and_motion": "O 68%, P 30%; bends PO₄ groups"}, {"frequency_cm-1": 566, "symmetry": "Ag", "allowed_in": "Raman", "gruneisen_parameter": 0.3, "slope_cm-1_per_GPa": 1.5, "kinetic_energy_and_motion": "O 73%, P 25%; bends PO₄ groups"}, {"frequency_cm-1": 571, "symmetry": "Au", "allowed_in": "infrared", "gruneisen_parameter": 0.36, "slope_cm-1_per_GPa": 1.9, "kinetic_energy_and_motion": "O 76%, P 21%; bends PO₄ groups"}, {"frequency_cm-1": 577, "symmetry": "Bu", "allowed_in": "infrared", "gruneisen_parameter": 0.33, "slope_cm-1_per_GPa": 1.7, "kinetic_energy_and_motion": "O 75%, P 24%; bends PO₄ groups"}, {"frequency_cm-1": 584, "symmetry": "Bg", "allowed_in": "Raman", "gruneisen_parameter": 0.35, "slope_cm-1_per_GPa": 1.9, "kinetic_energy_and_motion": "O 76%, P 22%; bends PO₄ groups"}, {"frequency_cm-1": 587, "symmetry": "Au", "allowed_in": "infrared", "gruneisen_parameter": 0.41, "slope_cm-1_per_GPa": 2.1, "kinetic_energy_and_motion": "O 75%, P 22%; bends PO₄ groups"}, {"frequency_cm-1": 588, "symmetry": "Ag", "allowed_in": "Raman", "gruneisen_parameter": 0.42, "slope_cm-1_per_GPa": 2.2, "kinetic_energy_and_motion": "O 73%, P 24%; bends PO₄ groups"}, {"frequency_cm-1": 594, "symmetry": "Bu", "allowed_in": "infrared", "gruneisen_parameter": 0.4, "slope_cm-1_per_GPa": 2.1, "kinetic_energy_and_motion": "O 80%, P 18%; bends PO₄ groups"}, {"frequency_cm-1": 602, "symmetry": "Ag", "allowed_in": "Raman", "gruneisen_parameter": 0.41, "slope_cm-1_per_GPa": 2.2, "kinetic_energy_and_motion": "O 76%, P 23%; bends PO₄ groups"}, {"frequency_cm-1": 609, "symmetry": "Au", "allowed_in": "infrared", "gruneisen_parameter": 0.47, "slope_cm-1_per_GPa": 2.5, "kinetic_energy_and_motion": "O 79%, P 18%; bends PO₄ groups"}, {"frequency_cm-1": 614, "symmetry": "Bg", "allowed_in": "Raman", "gruneisen_parameter": 0.46, "slope_cm-1_per_GPa": 2.6, "kinetic_energy_and_motion": "O 81%, P 17%; bends PO₄ groups"}, {"frequency_cm-1": 956, "symmetry": "Bu", "allowed_in": "infrared", "gruneisen_parameter": 0.56, "slope_cm-1_per_GPa": 4.8, "kinetic_energy_and_motion": "O 99%; stretches P–O symmetrically"}, {"frequency_cm-1": 961, "symmetry": "Au", "allowed_in": "infrared", "gruneisen_parameter": 0.56, "slope_cm-1_per_GPa": 4.9, "kinetic_energy_and_motion": "O 99%; stretches P–O symmetrically"}, {"frequency_cm-1": 968, "symmetry": "Bg", "allowed_in": "Raman", "gruneisen_parameter": 0.62, "slope_cm-1_per_GPa": 5.4, "kinetic_energy_and_motion": "O 99%; stretches P–O symmetrically"}, {"frequency_cm-1": 969, "symmetry": "Ag", "allowed_in": "Raman", "gruneisen_parameter": 0.61, "slope_cm-1_per_GPa": 5.3, "kinetic_energy_and_motion": "O 99%; stretches P–O symmetrically"}, {"frequency_cm-1": 1008, "symmetry": "Au", "allowed_in": "infrared", "gruneisen_parameter": 0.71, "slope_cm-1_per_GPa": 6.5, "kinetic_energy_and_motion": "O 59%, P 41%; stretches P–O antisymmetrically"}, {"frequency_cm-1": 1010, "symmetry": "Bu", "allowed_in": "infrared", "gruneisen_parameter": 0.68, "slope_cm-1_per_GPa": 6.2, "kinetic_energy_and_motion": "O 57%, P 43%; stretches P–O antisymmetrically"}, {"frequency_cm-1": 1013, "symmetry": "Bu", "allowed_in": "infrared", "gruneisen_parameter": 0.61, "slope_cm-1_per_GPa": 5.5, "kinetic_energy_and_motion": "O 58%, P 42%; stretches P–O antisymmetrically"}, {"frequency_cm-1": 1014, "symmetry": "Bg", "allowed_in": "Raman", "gruneisen_parameter": 0.63, "slope_cm-1_per_GPa": 5.7, "kinetic_energy_and_motion": "O 61%, P 39%; stretches P–O antisymmetrically"}, {"frequency_cm-1": 1020, "symmetry": "Au", "allowed_in": "infrared", "gruneisen_parameter": 0.61, "slope_cm-1_per_GPa": 5.6, "kinetic_energy_and_motion": "O 56%, P 44%; stretches P–O antisymmetrically"}, {"frequency_cm-1": 1022, "symmetry": "Ag", "allowed_in": "Raman", "gruneisen_parameter": 0.64, "slope_cm-1_per_GPa": 5.9, "kinetic_energy_and_motion": "O 58%, P 42%; stretches P–O antisymmetrically"}, {"frequency_cm-1": 1034, "symmetry": "Ag", "allowed_in": "Raman", "gruneisen_parameter": 0.64, "slope_cm-1_per_GPa": 6.0, "kinetic_energy_and_motion": "O 60%, P 40%; stretches P–O antisymmetrically"}, {"frequency_cm-1": 1043, "symmetry": "Au", "allowed_in": "infrared", "gruneisen_parameter": 0.61, "slope_cm-1_per_GPa": 5.8, "kinetic_energy_and_motion": "O 57%, P 42%; stretches P–O antisymmetrically"}, {"frequency_cm-1": 1045, "symmetry": "Bu", "allowed_in": "infrared", "gruneisen_parameter": 0.62, "slope_cm-1_per_GPa": 5.9, "kinetic_energy_and_motion": "O 59%, P 40%; stretches P–O antisymmetrically"}, {"frequency_cm-1": 1065, "symmetry": "Ag", "allowed_in": "Raman", "gruneisen_parameter": 0.65, "slope_cm-1_per_GPa": 6.2, "kinetic_energy_and_motion": "O 60%, P 40%; stretches P–O antisymmetrically"}, {"frequency_cm-1": 1069, "symmetry": "Bg", "allowed_in": "Raman", "gruneisen_parameter": 0.58, "slope_cm-1_per_GPa": 5.6, "kinetic_energy_and_motion": "O 59%, P 40%; stretches P–O antisymmetrically"}, {"frequency_cm-1": 1115, "symmetry": "Bg", "allowed_in": "Raman", "gruneisen_parameter": 0.61, "slope_cm-1_per_GPa": 6.2, "kinetic_energy_and_motion": "O 58%, P 41%; stretches P–O antisymmetrically"}], "bulk_modulus_GPa": 111, "percent_change_of_axes_for_1_percent_of_volume": {"a": 0.33, "b": 0.33, "c": 0.31}}, "ground_state": {"method": "r²SCAN+U", "program": "dft", "energy_above_hull_meV_per_atom": 0, "magnetic_order": "ferrimagnetic"}, "notes_on_the_results": {"notes": ["A separate calculation of its harmonic spectrum, by frozen waves, found no imaginary mode at its own wavevectors.", "The remaining notes are on the crystal's structure and ground state.", "Its opposed Mn moments are equal, as in an antiferromagnet, and it counts as ferrimagnetic only because no symmetry relates their sites."]}, "run_times": {"this_property": ["r²SCAN+U relaxation in a fixed cell, 9 runs (32 atoms, 108 k-points, spin-polarised): from 43 s (2 steps) to 99 s (6 steps) on 16 vCPUs (AMD EPYC), summing to 11 min.", "r²SCAN+U finite-difference Γ-point phonons with their ground state, 3 runs (32 atoms, 30 k-points, spin-polarised): 16 to 21 min each on 16 vCPUs, summing to 58 min.", "Together these used 18 vCPU-hours."]}}